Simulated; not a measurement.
{"formula": "MnTi2Te6", "space_group": "P-3m1", "property": "band gap", "method": {"name": "HSE06, without phonons or spin–orbit coupling", "program": "dft", "known_error": "In our tests HSE06 left no gap in two magnets that are measured to have one of about 1 eV or more."}, "notes": ["The calculation keeps the crystal's symmetry, so it could miss a gap that needs orbitals or charges to order, or atoms to pair.", "The remaining notes are on the crystal's structure and ground state.", "r²SCAN+rVV10 can give a metal moments that are too large, or that the real one lacks, and can choose the wrong order."], "caution": "The crystal's structure or ground state is in some doubt; see the notes after the results.", "values": {"band_gap_eV": 0.0}, "structure": {"cell": {"a": 3.807, "c": 19.52}, "sites": [["Mn", "1a", 0, 0, 0], ["Ti", "2c", 0, 0, 0.3319], ["Te", "2d", "1/3", "2/3", 0.0795], ["Te", "2d", "1/3", "2/3", 0.4182], ["Te", "2d", "1/3", "2/3", 0.7544]], "relaxed_in": "r²SCAN+rVV10", "starting_structure": "a calculated one, made by putting other elements into a structure from the Materials Project or the Crystallography Open Database and relaxing it with the learned potential PET-OMat"}, "ground_state": {"method": "r²SCAN+rVV10", "program": "dft", "energy_above_hull_meV_per_atom": 10, "band_gap_eV": 0.0, "band_gap_with_spin_orbit_eV": 0.0, "magnetic_order": "ferromagnetic", "kind_of_order_is_decided_in_this_method": false}, "notes_on_the_results": {"notes": ["Neither spin has a gap at the Fermi level in HSE06.", "The remaining notes are on the crystal's structure and ground state.", "The crystal's relaxation moved far from the starting structure.", "The crystal's relaxation began in space group P3m1 with 9 atoms in the primitive cell, and ended within 0.03 Å of the higher symmetry of space group P-3m1.", "The magnetic order is undecided, since the lowest states are too close to rank with confidence."]}, "run_times": {"this_property": ["HSE06 single point with band energies (9 atoms, 98 k-points, bands at 6 k-points, spin-polarised): 2.4 min on 16 vCPUs (AMD EPYC).", "HSE06 single point with band energies (9 atoms, 98 k-points, bands at 6 k-points, spin-polarised): 1.7 min on 32 vCPUs (AMD EPYC).", "PBEsol+U single point, 3 runs (9 atoms, 16 k-points, spin-polarised): 7 to 14 s each on 4 vCPUs (AMD EPYC), summing to 34 s.", "PBEsol+U search for the lowest filling of the orbitals (9 atoms, 16 k-points, spin-polarised, light settings): 89 s on 4 vCPUs (AMD EPYC).", "PBEsol+U single point, 3 runs (9 atoms, 16 k-points, spin-polarised): 8 to 10 s each on 4 vCPUs (AMD EPYC), summing to 28 s.", "Together these used 1.7 vCPU-hours."]}}